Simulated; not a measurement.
{"property": "binding energies and charge levels of a defect pair", "host": "wurtzite ZnO", "formula": "ZnO", "space_group": "P6_3mc", "defect": "Cl on a site of O next to S on a site of O", "symbol": "Cl_O–S_O", "method": "The defects' values and the gaps are calculated by DFT, and not measured. The main ones are the hybrid HSE06's, with PBE0's and r²SCAN's beside them where those were obtained. The program is the DFT code, a plane-wave PAW code, at 420 eV, with one mean-value k-point in each supercell. In every functional the cell is held at r²SCAN's lattice, and the host's sites and the distances between them are r²SCAN's. At each charge r²SCAN relaxed many starts in the small cell (sites, bonds made or broken, spins and random moves), and the best of those in the main cell. HSE06 then relaxed the best few at the charges that might be stable, with further starts where a carrier might settle on one atom. PBE0, whose gap is wider, relaxed HSE06's lowest states again. Charged cells have Kumagai and Oba's correction (Phys. Rev. B 89, 195205), by our own code, with the static permittivity. Band edges are the perfect crystal's in the same functional, a hybrid's from a coarse mesh plus r²SCAN's change to a fine one, and they aren't shifted to the measured gap. As a check of the size, r²SCAN's lowest structures were relaxed again in the large cell. There is no spin–orbit coupling, dispersion term or vibrational energy. Each run's spin is collinear and fixed. Open shells with no net spin were tried only on dangling bonds in a covalent crystal, or where some moments had turned over by themselves. Holes on separate anions were mostly tried only with parallel spins, so their net spin is undecided.", "known_error": "Against 60 measured levels of pairs, most of them in Si and none a deep one in an oxide, this method's HSE06 missed by 0.09 eV on average and by at most 0.42, so close levels or spins may be in the wrong order, and 14 of the 60 came out metastable or at or beyond a band's edge. Against 18 measured binding energies HSE06 missed by 0.21 eV on average and by at most 0.74, nearly always binding too strongly. Other functionals' values weren't checked against measurements. Levels in wide-gap oxides and nitrides are probably less sure, since they move with the share of exact exchange. The large cell moved about 95% of r²SCAN's levels and bindings by 0.09 eV or less, though it tends to move a layered host's further. Searching 61 defects again, with three times the random moves, found a lower state in HSE06 for 5 of them, by 0.2 to 0.5 eV, and at 7 of 183 stable charges.", "definitions": "The two parts are nearest neighbours of their kinds of site, and an interstitial lies beside its partner or on an atom beside it. A binding energy is the separate parts' energy less the pair's, so it's positive where they attract. At a fixed charge the parts share it in the cheapest way that their counted states allow, which may leave a hole (h⁺) or an electron (e⁻) to the crystal. At a given Fermi level each has its own stable charge, and electrons come and go at that level. A neutral defect is the lowest of its neutral state and its charged ones with their carriers given to the crystal, at the band's edge or self-trapped. Each charge has the lowest sites, shape and spin that were found for it, so a level may join states on unlike sites. Levels are thermodynamic. Stable charges, structures and unlabelled values are HSE06's. A level at or just beyond an edge is of a localised state, and may lie inside the real gap, above all where HSE06's is too narrow. Another functional's values are for the same charges, from its own valence band, and may lie outside its own gap. They're left out where no such state was obtained in it, or its lowest isn't counted. A state isn't counted if a carrier has over 30% of its weight spread on the far half of the atoms, so shallow, hydrogen-like levels are missing, and such a donor or acceptor shows as charged across the gap. Nor is one in which the host breaks down at an extreme charge, by joining its anions with more holes than the parts bring or by further atoms leaving their sites, though most that have a milder charge's shape do count, as do most pairs with v_O at +2. Such states weren't searched in full. A state's energy is its cell's less the perfect cell's, with its electrons exchanged at the valence band's top and no reservoir for its atoms. Its nearest atoms are in Å from its middle. An atom's moment is the spin in its share of the cell, which can be a neighbour's dangling bond's. A small v is a vacancy.", "notes_with_values_in_HSE06_unless_they_name_another_method": ["Some of these results are doubtful; see the notes after them."], "band_gap_eV": {"HSE06": 2.53, "PBE0": 3.21, "r2SCAN": 1.24}, "binding_energies": {"at_fixed_charge": [{"reaction": "Cl_O(+1) + S_O(0) → Cl_O–S_O(+1)", "binding_eV": {"HSE06": -0.04, "PBE0": -0.04, "r2SCAN": -0.05, "r2SCAN_in_the_large_cell": -0.04}}], "by_fermi_level_in_HSE06": [{"fermi_level": "the valence band's top", "reaction": "Cl_O(+1) + S_O(+2) + 2 e⁻ → Cl_O–S_O(+1)", "binding_eV": {"HSE06": -0.21}}, {"fermi_level": "mid-gap", "reaction": "Cl_O(+1) + S_O(0) → Cl_O–S_O(+1)", "binding_eV": {"HSE06": -0.04}}, {"fermi_level": "the conduction band's bottom", "reaction": "Cl_O(+1) + S_O(0) → Cl_O–S_O(+1)", "binding_eV": {"HSE06": -0.04}}], "between_neutral_defects_in_HSE06": {"binding_eV": {"HSE06": -0.04}, "with_their_carriers_in_the_crystal": ["Cl_O–S_O(+1)", "Cl_O(+1)"]}, "further_apart_in_r2SCAN": {"charge": 1, "about": "Some pairings beyond nearest neighbours, on the nearest pair's kinds of site, each relaxed once at its spin, with no search. A negative energy means that it's bound more strongly.", "pairings": [{"sites_apart_Å": 4.56, "energy_above_the_nearest_pair_eV": {"r2SCAN": -0.07}}, {"sites_apart_Å": 4.56, "energy_above_the_nearest_pair_eV": {"r2SCAN": -0.06}}]}}, "stable_charges_in_HSE06": [1], "charge_transition_levels": [], "parts_alone": {"Cl_O": {"stable_charges_in_HSE06": [1], "charge_transition_levels": []}, "S_O": {"stable_charges_in_HSE06": [2, 0], "charge_transition_levels": [{"transition": "(+2/0)", "above_valence_band_eV": {"HSE06": 0.08, "PBE0": 0.45}, "below_conduction_band_in_HSE06_eV": 2.45}], "levels_of_metastable_charges_between": [{"transition": "(+2/+1)", "above_valence_band_eV": {"HSE06": 0.19, "PBE0": 0.58}, "below_conduction_band_in_HSE06_eV": 2.34}]}}, "states": [{"method": "HSE06", "charge": 3, "stable_for_fermi_levels_eV": null, "net_spin_μB": 0, "structure": "One O lies between the sites, with 1 S at 1.67 Å and 2 Zn at 1.98 to 2.09 Å. One Cl lies on a 4-fold site of O, with 4 Zn at 2.37 to 2.44 Å. One S lies 0.38 Å from a 4-fold site of O, with 1 O at 1.67 Å and 4 Zn at 2.30 to 2.53 Å. A 4-fold site of O is empty, 1.19 Å from the O, 6.03 Å from the Cl and 2.86 Å from the S.", "energy_eV": {"HSE06": -850.844}, "of_which_Kumagai_Oba_correction_eV": 1.918}, {"method": "HSE06", "charge": 2, "stable_for_fermi_levels_eV": null, "net_spin_μB": 1, "structure": "One Cl lies on a 4-fold site of O, with 4 Zn at 2.37 to 2.40 Å. One S lies on a 4-fold site of O, with 4 Zn at 2.26 to 2.31 Å. Those two atoms are 3.34 Å apart. Its largest moments, in μB, are 0.39 on S.", "energy_eV": {"HSE06": -851.167}, "of_which_Kumagai_Oba_correction_eV": 0.955}, {"method": "HSE06", "charge": 1, "stable_for_fermi_levels_eV": [0.0, 2.53], "net_spin_μB": 0, "structure": "One Cl lies on a 4-fold site of O, with 4 Zn at 2.37 to 2.39 Å. One S lies on a 4-fold site of O, with 4 Zn at 2.22 to 2.25 Å. Those two atoms are 3.34 Å apart.", "energy_eV": {"HSE06": -851.542}, "of_which_Kumagai_Oba_correction_eV": 0.315, "nearest_atoms": ["Cl 0.00 0.96 -1.37", "S 0.00 -0.96 1.37", "Zn 0.00 -1.36 -0.82", "Zn 0.00 1.17 2.06", "Zn -1.83 -2.05 2.08", "Zn 1.83 -2.05 2.08", "Zn 1.93 2.02 -0.49", "Zn -1.93 2.02 -0.49", "Zn 0.00 0.89 -3.75"], "next_state_found": {"method": "HSE06", "higher_by_eV": {"HSE06": 0.03}, "net_spin_μB": 0, "structure": "One Cl lies on a 4-fold site of O, with 4 Zn at 2.36 to 2.40 Å. One S lies on a 4-fold site of O, with 4 Zn at 2.21 to 2.26 Å. Those two atoms are 3.33 Å apart."}}], "search": {"charges_tried": [-1, 0, 1, 2, 3, 4, 5], "r2SCAN_relaxations_in_the_small_cell": 334, "r2SCAN_relaxations_in_the_main_cell": 15, "HSE06_relaxations": 7}, "host_crystal": {"lattice": "relaxed in r²SCAN", "primitive_cell_Å": ["3.2351 0.0000 0.0000", "-1.6176 2.8017 0.0000", "0.0000 0.0000 5.2112"], "atoms_Å": ["Zn 0.0000 1.8678 5.2096", "Zn 1.6176 0.9339 2.6040", "O 0.0000 1.8678 1.9767", "O 1.6176 0.9339 4.5823"], "static_permittivity_in_r2SCAN_xx_yy_zz": [8.8, 8.8, 9.7], "supercells": {"small": {"atoms": 72, "nearest_image_Å": 10}, "main": {"atoms": 140, "nearest_image_Å": 12.4, "matrix": [[2, 4, -1], [1, -3, -1], [-4, -3, -1]], "k_point": [0.23, -0.23, 0.25]}, "large": {"atoms": 280, "nearest_image_Å": 16}}}, "notes_on_the_results": {"notes_with_values_in_HSE06_unless_they_name_another_method": ["S_O(+2) has more of the host's atoms off their sites than at 0, so its further carriers may be held by the rearranged host as much as by the defect."]}, "run_times": ["search of many r²SCAN relaxations, four at a time, in the small cell, 10 runs (72 atoms): 287 to 1,186 s each on 16 vCPUs (AMD EPYC).", "r²SCAN relaxation, in the main cell, 20 runs: 40 to 327 s each on 8 vCPUs (AMD EPYC, Intel Xeon).", "HSE06 band edges, in the primitive cell (4 atoms): 8 s on 32 vCPUs (AMD EPYC).", "r²SCAN band edges, in the primitive cell, 2 runs (4 atoms): 5 to 10 s each on 32 vCPUs (AMD EPYC).", "HSE06 relaxation, in the main cell, 8 runs: 5 to 20 s each on one H100.", "r²SCAN relaxation, in the large cell: 57 s on 32 vCPUs (AMD EPYC).", "r²SCAN relaxation, in the large cell: 6 s on one H100.", "PBE0 relaxation, in the main cell, 2 runs: 5 to 6 s each on one H100.", "PBE0 band edges, in the primitive cell (4 atoms): 7 s on 32 vCPUs (AMD EPYC)."]}